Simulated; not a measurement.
{"series": "Permittivity and gap: rock-salt MgO with n times 1 Ge for Mg and 1 Mg vacancy, in the lowest arrangement found, stress-free", "what_changes": "the share", "about": "These values are gathered from the members' own records, and the series may have further members that aren't given here. A pair of members is compared in the methods that have both. The methods disagree on it if two put it in opposite orders, each by more than any stated margin, and it's otherwise too close to tell if one is within that margin. Signs are counted likewise. A percentage is null where the mean size is within the margin. Agreement between methods doesn't show that they're right.", "quantities": [{"quantity": "1000 over the mean static permittivity", "methods_and_checks": [{"for": ["n = 0"], "about": "DFT in VASP at 0 K, in small ordered cells, from structures that the learned potential PET-MAD proposed. Each functional has its own relaxations. Of the checks against measurements that bear on such cells, r²SCAN+rVV10 passed 2 and missed none, as the members' records say. Measured films of about Mg₁₃Be₃O₁₆ have a permittivity of 18 (Lee and others), nearly twice MgO's, which this method misses: r²SCAN+rVV10 gives about 9.6, against MgO's 9.5."}, {"for": ["n = 1 in 16 formula units, Mg₁₄GeO₁₆", "n = 2 in 16 formula units, Mg₁₂Ge₂O₁₆"], "about": "DFT in VASP at 0 K, in small ordered cells, from structures that the learned potential PET-MAD proposed. Each functional has its own relaxations. Of the checks against measurements that bear on such cells, r²SCAN+rVV10 passed 2 and missed 1, as the members' records say. It missed the check of changes with doping and alloying. A doped cell is one arrangement in one shape of cell, either of which can decide the sign of a change. Measured films of about Mg₁₃Be₃O₁₆ have a permittivity of 18 (Lee and others), nearly twice MgO's, which this method misses: r²SCAN+rVV10 gives about 9.6, against MgO's 9.5."}], "members": [{"member": "n = 0", "r²SCAN+rVV10": 105.7, "PBEsol": 99.1, "LDA": 106.3}, {"member": "n = 1 in 16 formula units, Mg₁₄GeO₁₆", "r²SCAN+rVV10": 98.2, "PBEsol": 90.9, "LDA": 98.1}, {"member": "n = 2 in 16 formula units, Mg₁₂Ge₂O₁₆", "note": "By formal charges, its ions' shifts give a polarisation in µC/cm² of 1.8 in r²SCAN+rVV10, 4.9 in PBEsol and 0 in the LDA. Its own record lists a doubt.", "r²SCAN+rVV10": 23.4, "PBEsol": 71.8, "LDA": 20.1}], "agreement": {"margin": 0.8, "all methods": {"on_each_member's_sign": {"agree": 3, "disagree": 0}, "on_each_pair's_order": {"agree": 3, "disagree": 0}}, "PBEsol against r²SCAN+rVV10": {"on_each_member's_sign": {"agree": 3, "disagree": 0}, "on_each_pair's_order": {"agree": 3, "disagree": 0}, "mean_difference": 11.5, "mean_absolute_difference_as_percent_of_the_mean_size": 27.4, "mean_absolute_difference_in_changes_between_members_as_percent_of_their_mean_size": 67.7}, "LDA against r²SCAN+rVV10": {"on_each_member's_sign": {"agree": 3, "disagree": 0}, "on_each_pair's_order": {"agree": 3, "disagree": 0}, "mean_difference": -0.933, "mean_absolute_difference_as_percent_of_the_mean_size": 1.8, "mean_absolute_difference_in_changes_between_members_as_percent_of_their_mean_size": 4.7}}}, {"quantity": "the permittivity between fields of ±1 MV/cm along the most polarisable axis", "methods_and_checks": [{"for": ["n = 0"], "about": "DFT in VASP at 0 K, in small ordered cells, from structures that the learned potential PET-MAD proposed. Each functional has its own relaxations. For such cells it has no check against measurements."}, {"for": ["n = 1 in 16 formula units, Mg₁₄GeO₁₆", "n = 2 in 16 formula units, Mg₁₂Ge₂O₁₆"], "about": "DFT in VASP at 0 K, in small ordered cells, from structures that the learned potential PET-MAD proposed. Each functional has its own relaxations. For such cells it has no check against measurements. A doped cell is one arrangement in one shape of cell, either of which can decide the sign of a change."}], "members": [{"member": "n = 0", "r²SCAN+rVV10": 9.47, "PBEsol": 10.1, "LDA": 9.4}, {"member": "n = 1 in 16 formula units, Mg₁₄GeO₁₆", "r²SCAN+rVV10": 10.7, "PBEsol": 11.6, "LDA": 10.7}, {"member": "n = 2 in 16 formula units, Mg₁₂Ge₂O₁₆", "note": "The field switches it in r²SCAN+rVV10 and PBEsol. Its own record lists a doubt.", "r²SCAN+rVV10": 64.0, "PBEsol": 86.3, "LDA": 52.3}], "agreement": {"margin": 1.6, "all methods": {"on_each_member's_sign": {"agree": 3, "disagree": 0}, "on_each_pair's_order": {"agree": 2, "disagree": 0, "too_close_to_tell": 1}}, "PBEsol against r²SCAN+rVV10": {"on_each_member's_sign": {"agree": 3, "disagree": 0}, "on_each_pair's_order": {"agree": 2, "disagree": 0, "too_close_to_tell": 1}, "mean_difference": 7.94, "mean_absolute_difference_as_percent_of_the_mean_size": 28.3, "mean_absolute_difference_in_changes_between_members_as_percent_of_their_mean_size": 39.7}, "LDA against r²SCAN+rVV10": {"on_each_member's_sign": {"agree": 3, "disagree": 0}, "on_each_pair's_order": {"agree": 2, "disagree": 0, "too_close_to_tell": 1}, "mean_difference": -3.92, "mean_absolute_difference_as_percent_of_the_mean_size": 14.0, "mean_absolute_difference_in_changes_between_members_as_percent_of_their_mean_size": 21.5}}}, {"quantity": "the gap, in eV", "methods_and_checks": [{"for": ["n = 0"], "about": "DFT in VASP at 0 K, in small ordered cells, from structures that the learned potential PET-MAD proposed. Each functional has its own relaxations, but for the hybrids and any G₀W₀, which are on the r²SCAN+rVV10 structures. Of the checks against measurements that bear on such cells, HSE06 passed 1 and missed none, as the members' records say."}, {"for": ["n = 1 in 16 formula units, Mg₁₄GeO₁₆", "n = 2 in 16 formula units, Mg₁₂Ge₂O₁₆"], "about": "DFT in VASP at 0 K, in small ordered cells, from structures that the learned potential PET-MAD proposed. Each functional has its own relaxations, but for the hybrids and any G₀W₀, which are on the r²SCAN+rVV10 structures. Of the checks against measurements that bear on such cells, HSE06 passed 1 and missed none, as the members' records say. A doped cell is one arrangement in one shape of cell, either of which can decide the sign of a change."}], "members": [{"member": "n = 0", "r²SCAN+rVV10": 5.75, "PBEsol": 4.65, "LDA": 5.04, "HSE06": 6.66, "dielectric-dependent hybrid": 8.11, "G₀W₀": 7.8}, {"member": "n = 1 in 16 formula units, Mg₁₄GeO₁₆", "r²SCAN+rVV10": 5.01, "PBEsol": 4.08, "LDA": 4.39, "HSE06": 6.09, "dielectric-dependent hybrid": 7.47}, {"member": "n = 2 in 16 formula units, Mg₁₂Ge₂O₁₆", "note": "Its own record lists a doubt.", "r²SCAN+rVV10": 3.74, "PBEsol": 2.99, "LDA": 3.2, "HSE06": 4.86, "dielectric-dependent hybrid": 6.15}], "agreement": {"margin": 0.02, "all methods": {"on_each_member's_sign": {"agree": 3, "disagree": 0}, "on_each_pair's_order": {"agree": 3, "disagree": 0}}, "PBEsol against r²SCAN+rVV10": {"on_each_member's_sign": {"agree": 3, "disagree": 0}, "on_each_pair's_order": {"agree": 3, "disagree": 0}, "mean_difference": -0.927, "mean_absolute_difference_as_percent_of_the_mean_size": 19.2, "mean_absolute_difference_in_changes_between_members_as_percent_of_their_mean_size": 17.4}, "LDA against r²SCAN+rVV10": {"on_each_member's_sign": {"agree": 3, "disagree": 0}, "on_each_pair's_order": {"agree": 3, "disagree": 0}, "mean_difference": -0.623, "mean_absolute_difference_as_percent_of_the_mean_size": 12.9, "mean_absolute_difference_in_changes_between_members_as_percent_of_their_mean_size": 8.5}, "HSE06 against r²SCAN+rVV10": {"on_each_member's_sign": {"agree": 3, "disagree": 0}, "on_each_pair's_order": {"agree": 3, "disagree": 0}, "mean_difference": 1.04, "mean_absolute_difference_as_percent_of_the_mean_size": 21.4, "mean_absolute_difference_in_changes_between_members_as_percent_of_their_mean_size": 10.4}, "dielectric-dependent hybrid against r²SCAN+rVV10": {"on_each_member's_sign": {"agree": 3, "disagree": 0}, "on_each_pair's_order": {"agree": 3, "disagree": 0}, "mean_difference": 2.41, "mean_absolute_difference_as_percent_of_the_mean_size": 49.9, "mean_absolute_difference_in_changes_between_members_as_percent_of_their_mean_size": 5.0}}}]}